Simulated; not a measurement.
{"formula": "MnCoB3", "space_group": "Cmcm", "property": "relaxed structure and formation energy", "method": {"name": "r²SCAN", "program": "dft", "known_error": "On magnetic metals in our tests, it missed measured formation enthalpies by 0.08 eV per atom and volumes by 2% on average. Its competing phases and elements may have used one too. Put on one zero, their energies agreed within 0.13 meV per atom in nine of ten, but about one magnetic run in fifty ended in another state."}, "notes": ["A learned potential took the relaxation's first steps, and DFT finished it. No distortion of lower symmetry was looked for, except any that an order of spins or orbitals brings, so the crystal may be unstable against one.", "The hull is built from a list of measured and predicted phases of these elements, in the same method. Most of those were relaxed by a learned potential and then loosely by DFT, which in a few left the potential's cell as it was.", "In our tests the cohesive energies of 22 transition metals missed by 0.4 eV per atom on average, and a compound carries its elements' errors in proportion.", "The states at the Fermi level are averaged over about 0.1 eV.", "A label such as B1 counts that element's sites, in the structure's order.", "Our list of phases has no other structure of this formula, so none was compared.", "r²SCAN puts the magnetic metals Cr, Fe and Co too low in energy beside many of their compounds, so one that has been made can seem unstable, most of all where that element is among its competing phases. In our tests, the formation energies of CoSb, Co₂P, Zr₂Co, HfCo₂, FeGe, FeSi and Cr₃Si lay about 0.1 to 0.2 eV per atom above measured ones, but those of Pt's alloys with Cr or Fe (CrPt₃, FePt, FePt₃ and Fe₃Pt) lay about as far below.", "r²SCAN can give a metal moments that are too large, or that the real one lacks, and can choose the wrong order."], "structure": {"cell": {"a": 2.955, "b": 17.491, "c": 2.979}, "sites": [["Mn", "4c", 0, 0.0741, 0.25], ["Co", "4c", 0, 0.7953, 0.25], ["B", "4c", 0, 0.3756, 0.25], ["B", "4c", 0, 0.4749, 0.25], ["B", "4c", 0, 0.679, 0.25]], "relaxed_in": "r²SCAN", "before_relaxation": {"source": "a calculated one from the Alexandria database", "space_group": "Cmcm", "cell": {"a": 2.947, "b": 17.474, "c": 2.973}, "sites": [["Mn", "4c", 0, 0.0743, 0.25], ["Co", "4c", 0, 0.796, 0.25], ["B", "4c", 0, 0.3767, 0.25], ["B", "4c", 0, 0.4753, 0.25], ["B", "4c", 0, 0.6785, 0.25]]}}, "values": {"formation_energy_eV_per_atom": -0.29, "energy_above_hull_meV_per_atom": 28, "cohesive_energy_eV_per_atom": 5.6, "band_gap_eV": 0.0, "states_at_fermi_level_per_eV_per_atom": 0.3, "unenhanced_sommerfeld_coefficient_mJ_per_K2_per_mol_of_atoms": 0.7, "density_g_per_cm3": 6.31, "volume_Å3_per_atom": 7.7, "magnetic_order": "antiferromagnetic", "kind_of_order_is_decided_in_this_method": true, "net_moment_μB_per_formula_unit": 0.0, "dimensions_of_bonding": 3, "is_polar": false, "nearest_neighbours_Å": {"B–B": 1.73, "Co–B": 2.03, "Mn–B": 2.27}, "neighbours": {"Mn": "12 B (8 at 2.27, 2 at 2.28 and 2 at 2.36 Å), 2 Co at 2.73 Å and 6 Mn (2 at 2.96, 2 at 2.98 and 2 at 2.99 Å)", "Co": "7 B (1 at 2.03, 2 at 2.04 and 4 at 2.15 Å), 4 Co at 2.63 Å and 2 Mn at 2.73 Å", "B1": "3 B (1 at 1.74 and 2 at 1.77 Å), 2 Co at 2.04 Å and 4 Mn at 2.27 Å", "B2": "3 B (2 at 1.73 and 1 at 1.74 Å) and 6 Mn (4 at 2.27 and 2 at 2.28 Å)", "B3": "2 B at 1.77 Å (115° apart), 5 Co (1 at 2.03 and 4 at 2.15 Å) and 2 Mn at 2.36 Å"}, "lowest_mixture_of_other_formulas": [{"formula": "CoB", "space_group": "Pnma", "share_of_atoms": 0.4, "formation_energy_eV_per_atom": -0.287, "structure_is_from": "the Materials Project"}, {"formula": "MnB4", "space_group": "Pnnm", "share_of_atoms": 0.333, "formation_energy_eV_per_atom": -0.236, "structure_is_from": "the Materials Project"}, {"formula": "MnB", "space_group": "Pnma", "share_of_atoms": 0.267, "formation_energy_eV_per_atom": -0.468, "structure_is_from": "the Materials Project"}], "energy_above_that_mixture_meV_per_atom": 28}, "notes_on_the_results": {"notes": ["The formation energy is relative to antiferromagnetic δ-Mn (lower in r²SCAN than its usual form), ferromagnetic fcc Co (lower in r²SCAN than its usual form) and α-rhombohedral B.", "The relaxed crystal is itself among the listed phases, one built by analogy with a form of VCoB₃.", "It has no gap, as the valence and conduction bands overlap, by at least 0.59 eV."]}, "run_times": {"relaxation_and_ground_state": ["The learned potential PET-OMat, first guess at the structure, which DFT may not use (10 atoms): 14 s on 4 vCPUs (AMD EPYC).", "r²SCAN single point, 6 runs (10 atoms): from 11 s (630 k-points, light settings) to 28 s (630 k-points, spin-polarised, light settings) on 4 vCPUs, summing to 1.8 min.", "r²SCAN single point, 9 runs (20 atoms, spin-polarised): from 3 s (360 k-points, light settings) to 4 s (400 k-points, light settings) on one H100 GPU, summing to 30 s.", "r²SCAN single point, 7 runs (spin-polarised): from 7 s (10 atoms, 640 k-points, light settings) to 18 s (20 atoms, 360 k-points, light settings) on 16 vCPUs, summing to 86 s.", "r²SCAN relaxation, 2 runs (spin-polarised): 4 s (10 atoms, 640 k-points, 7 steps) and 4 s (20 atoms, 270 k-points, 6 steps) on one H100 GPU.", "r²SCAN relaxation (20 atoms, 320 k-points, spin-polarised, 6 steps): 16 s on 16 vCPUs (AMD EPYC).", "r²SCAN single point with band energies (20 atoms, 616 k-points, bands at 382 k-points, spin-polarised): 41 s on 16 vCPUs (Intel Xeon).", "r²SCAN single point with band energies, 2 runs (20 atoms, 616 k-points, spin-polarised): 4 s (bands at 60 k-points) and 4 s (bands at 61 k-points) on one H100 GPU.", "Together these used 46 vCPU-minutes and 46 s of an H100."]}}